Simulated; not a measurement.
{"formula": "LiBaGe2", "space_group": "Pnma", "property": "electron–phonon coupling and superconductivity", "method": {"name": "Harmonic phonons and their coupling to the electrons by linear response in r²SCAN, without spin–orbit coupling, and then the isotropic Eliashberg equations, with an assumed μ* of 0.13, the conventional value (arXiv:cond-mat/9604124), which we take at the phonons' root mean square energy", "program": "dft", "known_error": "In our tests on 39 superconductors it gave 0.3 to 5.5 times the measured transition temperature, and typically 1.3 times, on 20 its λ was typically 1.5 times the value inferred from experiment, and a few metals that hardly superconduct, or don't, got transitions of up to 12 K."}, "notes": ["The mesh of phonons stands for a supercell 12 Å wide. The electrons' smearing of 0.4 eV, with which the phonons were calculated, can hide a weak charge-density wave. For the sums over the Fermi surface, the phonons and their coupling were interpolated onto a much denser mesh.", "A transition temperature of zero means that none was found down to 0.1 K."], "caution": "Some of these results are doubtful; see the notes after them.", "structure": {"cell": {"a": 7.424, "b": 4.649, "c": 11.908}, "sites": [["Li", "4c", 0.1153, 0.25, 0.0636], ["Ba", "4c", 0.134, 0.25, 0.36], ["Ge", "4c", 0.0348, 0.25, 0.8393], ["Ge", "4c", 0.2021, 0.25, 0.6537]], "relaxed_in": "r²SCAN", "starting_structure": "a calculated one from the Materials Project"}, "values": {"electron_phonon_coupling_lambda": 0.22, "lambda_by_the_element_that_moves": {"Li": 0.03, "Ba": 0.07, "Ge": 0.12}, "three_lowest_branches_share_of_lambda_percent": 8, "most_strongly_coupled_share_of_the_zone_that_gives_half_of_lambda_percent": 37, "superconducting_temperature_K": 0.0, "superconducting_temperature_at_other_mu_star_K": {"0.10": 0, "0.16": 0}, "superconducting_temperature_anisotropic_K": 0.0, "sommerfeld_coefficient_with_phonon_enhancement_mJ_per_K2_per_mol_of_formula_units": 2.3, "states_of_both_spins_at_fermi_level_per_eV_per_atom": 0.2, "plasma_energy_eV": 2.9, "root_mean_square_fermi_speed_1e6_m_per_s": 0.64, "coupling_weighted_logarithmic_mean_phonon_energy_meV": 15, "coupling_weighted_root_mean_square_phonon_energy_meV": 20, "lambda_times_mean_square_phonon_energy_meV2": 86, "phonon_energy_below_which_half_of_lambda_lies_meV": 13, "highest_phonon_energy_meV": 40}, "ground_state": {"method": "r²SCAN", "program": "dft", "energy_above_hull_meV_per_atom": 0, "magnetic_order": "none"}, "notes_on_the_results": {"notes": ["The density of states is averaged over much less than 0.1 eV, and a mean over that range differs from it.", "With an eighth of the points on the mesh for the Fermi surface, λ comes out within 1%. The full mesh's density of states is within 3% of the converged one. The phonons' own mesh wasn't refined. At q = (0, 0, 0.5), q = (0, 0.5, 0.5), q = (0.5, 0, 0), q = (0.5, 0, 0.5), q = (0.5, 0.5, 0) and q = (0.5, 0.5, 0.5) in the reciprocal axes of the cell that is given, where a distortion would double the primitive cell, the phonons are merely interpolated, so an instability there could be missed."]}, "run_times": {"this_property": ["r²SCAN single point (16 atoms, 24 k-points): 11 s on 4 vCPUs (Intel Xeon).", "r²SCAN single point (16 atoms, 210 k-points): 14 s on 16 vCPUs (Intel Xeon).", "r²SCAN relaxation (16 atoms, 96 k-points, 2 steps): 8 s on 16 vCPUs (AMD EPYC).", "r²SCAN DFPT electron–phonon coupling with its ground state, Boltzmann resistivity and Eliashberg equations (16 atoms, 108 k-points, 4-point q-mesh, 2,048-point fine k- and q-mesh): 2.0 h on 60 vCPUs (Intel Xeon).", "Together these used 123 vCPU-hours."]}}